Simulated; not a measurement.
{"formula": "Y2HfGe2", "space_group": "P4/mbm", "property": "Bader charges", "method": {"name": "r²SCAN, with Bader's analysis of the density", "program": "our DFT code", "known_error": "In our tests on over 100 crystals, our DFT code's and VASP's mean charges of an element differed by 0.01 e in the median, and by about 0.3 e at most, in perchlorates, where our DFT code's match a calculation with all the electrons."}, "notes": ["A Bader charge is not an oxidation state: in a salt it's usually smaller, and in an alloy it also counts how the atoms share the space.", "Our own script averages the atoms' charges, and gives any maximum of the density on a bond between two like atoms of a non-metal or metalloid to those atoms.", "Electrons between the atoms, as in an electride, count as an atom's unless the density has a maximum there.", "The values leave out spin–orbit coupling."], "caution": "The crystal's structure or ground state is in some doubt; see the notes after the results.", "structure": {"cell": {"a": 7.367, "c": 4.171}, "sites": [["Y", "4g", 0.167, 0.667, 0], ["Hf", "2b", 0, 0, 0.5], ["Ge", "4h", 0.3601, 0.8601, 0.5]], "relaxed_in": "r²SCAN", "starting_structure": "a calculated one from the Alexandria database"}, "values": {"mean_charges_e": {"Y": 1.56, "Hf": 0.62, "Ge": -1.87}, "mean_basin_volumes_Å3": {"Y": 16.3, "Hf": 23.9, "Ge": 28.4}}, "ground_state": {"method": "r²SCAN", "program": "our DFT code", "energy_above_hull_meV_per_atom": 118, "magnetic_order": "ferromagnetic", "kind_of_order_is_decided_in_this_method": false}, "notes_on_the_results": {"notes": ["The remaining notes are on the crystal's structure and ground state.", "The magnetic order is undecided, since the lowest states are too close to rank with confidence. DFT often gives a metal weak moments that the real one lacks, so this one's may not be real."]}, "run_times": {"this_property": ["Our DFT code, r²SCAN single point with Bader charges (10 atoms, 384 k-points, spin-polarised): 36 s on 16 vCPUs (Intel Xeon)."]}}